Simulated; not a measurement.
{"formula": "Ca2InGa6", "space_group": "P-3m1", "property": "orbital make-up of the electronic states", "method": {"name": "r²SCAN, with Löwdin's projections of the states", "program": "our DFT code", "known_error": "In our tests on 61 crystals, our DFT code and VASP agreed within 0.05 eV on a centre and 1 point on a share nine times in ten, but another choice of orbitals often changes a share by 10 to 60% of itself, and typically moves a centre by 0.1 eV, or by 0.3 for an early metal's d and 0.7 for a metal's p."}, "notes": ["Our DFT code projects the states on free atoms' orbitals, made orthogonal by Löwdin's method, and our own script averages over energy, so counts and shares are approximate.", "A shell's centre is the mean energy of the middle 80% of its filled states, over all its element's atoms, and its marks are the means around their 10% and 90% points. Its count includes its share of the bonds, so a formally empty shell has one too.", "Energies are from the Fermi level, and states are counted down to −17 eV. A shell may have gaps between its marks, so its centre is a mean and needn't be a level. Weight in a distant band can pull a mark far out, and the centre too.", "Densities of states are of both spins, and are converged to about 5%, except beside narrow peaks and in dips. Those at the Fermi level are averaged over about 0.1 eV, so beside a steep edge they take in its tail.", "The rest of the states lies in shells that aren't named, such as most elements' outer s, or in no orbital, as between the atoms. Most metals' empty p shells aren't projected on, so their neighbours' counts and shares take in part of that weight.", "The empty d shell of Ca is projected on for the shares, and not for the counts.", "The d shell of Ca is wide enough to take in part of the neighbours' states, so its weight at the Fermi level can be too high.", "These states are calculated without spin–orbit coupling, which would split In 5p."], "structure": {"cell": {"a": 5.997, "c": 5.98}, "sites": [["Ca", "2d", "1/3", "2/3", 0.1391], ["In", "1a", 0, 0, 0], ["Ga", "6i", 0.1834, 0.8166, 0.6518]], "relaxed_in": "r²SCAN", "starting_structure": "a calculated one from the Alexandria database"}, "values": {"filled_shells": {"In 5s": {"electrons_per_atom": 1.0, "centre_eV": -6.15, "lower_mark_eV": -9.4, "upper_mark_eV": -2.2}, "In 5p": {"electrons_per_atom": 2.3, "centre_eV": -3.49, "lower_mark_eV": -7.9, "upper_mark_eV": -0.9}, "Ga 4s": {"electrons_per_atom": 1.2, "centre_eV": -6.15, "lower_mark_eV": -9.9, "upper_mark_eV": -1.6}, "Ga 4p": {"electrons_per_atom": 2.3, "centre_eV": -3.36, "lower_mark_eV": -8.2, "upper_mark_eV": -0.6}}, "states_at_the_fermi_level_per_eV_per_atom": 0.33, "mean_states_per_eV_per_atom_in_ranges_from_the_fermi_level": {"−1.5 to 0 eV": 0.39, "−0.3 to 0 eV": 0.34, "0 to 0.3 eV": 0.32, "0 to 1.5 eV": 0.34}, "shares_at_the_fermi_level_percent": {"Ga 4p": 56, "Ca 3d": 20, "Ga 4s": 14, "In 5p": 5, "In 5s": 1, "the rest": 4}, "states_at_the_fermi_level_per_eV_per_atom_of_its_element": {"Ca 3d": 0.3, "In 5s": 0.034, "In 5p": 0.15, "Ga 4s": 0.07, "Ga 4p": 0.28}}, "ground_state": {"method": "r²SCAN", "program": "our DFT code", "energy_above_hull_meV_per_atom": 67, "magnetic_order": "none"}, "notes_on_the_results": {"notes": ["Within 1.5 eV of the Fermi level the density of states, per eV and atom and averaged over about 0.1 eV, is highest (0.49) at −0.95 eV. Within 1.5 eV of the Fermi level it is lowest (0.29) at +0.35 eV."]}, "run_times": {"this_property": ["Our DFT code, r²SCAN single point with density of states, 2 runs (9 atoms, 294 k-points, 1,859-point k-mesh for the density of states): 16 to 19 s each on 16 vCPUs (AMD EPYC).", "Of these, the runs added for the analysis of the shells (methods run: r²SCAN) used 4.3 vCPU-minutes.", "Of these, the runs added for the analysis of the Fermi level (methods run: r²SCAN) used 5.1 vCPU-minutes.", "A calculation may also rest on runs that weren't added for it."]}}